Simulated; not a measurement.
{"series": "S replaced by F, on a monolayer of WS₂", "what_changes": "the coverage", "about": "These values are gathered from the members' own records, and the series may have further members that aren't given here. A pair of members is compared in the methods that have both. The methods disagree on it if two put it in opposite orders, each by more than any stated margin, and it's otherwise too close to tell if one is within that margin. Signs are counted likewise. A percentage is null where the mean size is within the margin. Agreement between methods doesn't show that they're right.", "quantities": [{"quantity": "the mean energy of S(surface) + HF(g) + 1/2 H₂(g) → F(surface) + H₂S(g), in eV", "methods_and_checks": ["r²SCAN+rVV10, on the lowest structures that a search on learned potentials and DFT's relaxations found. A mean or a change counts from the starting surface. RPBE, rev-vdW-DF2 and HSE06 are single points on the r²SCAN+rVV10 structures and lattice, and of those only rev-vdW-DF2 has dispersion. The cell keeps the untreated lattice, so a modified layer can be strained. Energies have no zero-point, thermal or spin–orbit terms, and none is a barrier. These values haven't been checked against measurements."], "members": [{"member": "1.4 per nm², or 1/8 for each (1×1) cell of the unreconstructed face", "note": "The added atoms lie on the surface, and break none of its back bonds.", "r²SCAN+rVV10": 2.44, "RPBE": 2.27, "rev-vdW-DF2": 2.51, "HSE06": 2.64}, {"member": "2.9 per nm², or 1/4 for each (1×1) cell of the unreconstructed face", "note": "The added atoms lie on the surface, and break none of its back bonds.", "r²SCAN+rVV10": 2.18, "RPBE": 2.01, "rev-vdW-DF2": 2.27, "HSE06": 2.37}, {"member": "5.7 per nm², or 1/2 for each (1×1) cell of the unreconstructed face", "note": "Back bonds broken in the cell, besides those of the atoms that were exchanged: 8. Added atoms that lie beneath a neighbour: 0. New bonds among the surface's own atoms: 8 W–S. Its top atoms all lie about 1.7 Å to the side of the S atoms' starting places, and its shortest W–W distance is 2.69 Å, against 3.17 at first, so this is another phase of the sheet.", "r²SCAN+rVV10": 1.9, "RPBE": 1.91, "rev-vdW-DF2": 2.13, "HSE06": 2.11}, {"member": "8.6 per nm², or 3/4 for each (1×1) cell of the unreconstructed face", "note": "Back bonds broken in the cell, besides those of the atoms that were exchanged: 4. Added atoms that lie beneath a neighbour: 0. New bonds among the surface's own atoms: 4 W–S. Its top atoms all lie about 1.7 Å to the side of the S atoms' starting places, and its shortest W–W distance is 2.65 Å, against 3.17 at first, so this is another phase of the sheet. Its own record lists a doubt.", "r²SCAN+rVV10": 1.84, "RPBE": 1.81, "rev-vdW-DF2": 2.03}, {"member": "11.5 per nm², or 1 for each (1×1) cell of the unreconstructed face", "note": "The added atoms lie on the surface, and break none of its back bonds. Its top atoms all lie about 1.7 Å to the side of the S atoms' starting places, and its shortest W–W distance is 2.68 Å, against 3.17 at first, so this is another phase of the sheet.", "r²SCAN+rVV10": 1.96, "RPBE": 1.86, "rev-vdW-DF2": 2.06, "HSE06": 2.1}], "agreement": {"margin": 0.03, "all methods": {"on_each_member's_sign": {"agree": 5, "disagree": 0}, "on_each_pair's_order": {"agree": 8, "disagree": 1, "too_close_to_tell": 1}}, "RPBE against r²SCAN+rVV10": {"on_each_member's_sign": {"agree": 5, "disagree": 0}, "on_each_pair's_order": {"agree": 9, "disagree": 1}, "mean_difference": -0.092, "mean_absolute_difference_as_percent_of_the_mean_size": 4.7, "mean_absolute_difference_in_changes_between_members_as_percent_of_their_mean_size": 33.8}, "rev-vdW-DF2 against r²SCAN+rVV10": {"on_each_member's_sign": {"agree": 5, "disagree": 0}, "on_each_pair's_order": {"agree": 8, "disagree": 1, "too_close_to_tell": 1}, "mean_difference": 0.136, "mean_absolute_difference_as_percent_of_the_mean_size": 6.6, "mean_absolute_difference_in_changes_between_members_as_percent_of_their_mean_size": 28.4}, "HSE06 against r²SCAN+rVV10": {"on_each_member's_sign": {"agree": 4, "disagree": 0}, "on_each_pair's_order": {"agree": 5, "disagree": 0, "too_close_to_tell": 1}, "mean_difference": 0.185, "mean_absolute_difference_as_percent_of_the_mean_size": 8.7, "mean_absolute_difference_in_changes_between_members_as_percent_of_their_mean_size": 12.0}}}, {"quantity": "the rise of the vacuum level over the slab's inside, in eV", "methods_and_checks": [{"for": ["1.4 per nm², or 1/8 for each (1×1) cell of the unreconstructed face", "2.9 per nm², or 1/4 for each (1×1) cell of the unreconstructed face", "11.5 per nm², or 1 for each (1×1) cell of the unreconstructed face"], "about": "r²SCAN+rVV10, on the lowest structures that a search on learned potentials and DFT's relaxations found. A mean or a change counts from the starting surface. RPBE, rev-vdW-DF2 and HSE06 are single points on the r²SCAN+rVV10 structures and lattice, and of those only rev-vdW-DF2 has dispersion. The cell keeps the untreated lattice, so a modified layer can be strained. Energies have no zero-point, thermal or spin–orbit terms, and none is a barrier. These values haven't been checked against measurements."}, {"for": ["5.7 per nm², or 1/2 for each (1×1) cell of the unreconstructed face", "8.6 per nm², or 3/4 for each (1×1) cell of the unreconstructed face"], "about": "r²SCAN+rVV10, on the lowest structures that a search on learned potentials and DFT's relaxations found. A mean or a change counts from the starting surface. RPBE, rev-vdW-DF2 and HSE06 are single points on the r²SCAN+rVV10 structures and lattice, and of those only rev-vdW-DF2 has dispersion. The cell keeps the untreated lattice, so a modified layer can be strained. Energies have no zero-point, thermal or spin–orbit terms, and none is a barrier. These values haven't been checked against measurements. A rebuilt layer's shift of levels depends on the structure that its search ended in, which all the methods share. In 76 such layers a second search moved it by a mean 22% (0.24 eV) in r²SCAN+rVV10, and by up to 2 eV, with a change of sign. It moved 78 plain overlayers' shifts by a mean 4%, and seven of those by 0.05 to 0.5 eV."}], "members": [{"member": "1.4 per nm², or 1/8 for each (1×1) cell of the unreconstructed face", "r²SCAN+rVV10": 0.08, "RPBE": 0.08, "rev-vdW-DF2": 0.08, "HSE06": 0.08}, {"member": "2.9 per nm², or 1/4 for each (1×1) cell of the unreconstructed face", "r²SCAN+rVV10": 0.17, "RPBE": 0.16, "rev-vdW-DF2": 0.16, "HSE06": 0.19}, {"member": "5.7 per nm², or 1/2 for each (1×1) cell of the unreconstructed face", "note": "Its top atoms all lie about 1.7 Å to the side of the S atoms' starting places, and its shortest W–W distance is 2.69 Å, against 3.17 at first, so this is another phase of the sheet.", "r²SCAN+rVV10": -0.28, "RPBE": -0.25, "rev-vdW-DF2": -0.26, "HSE06": -0.29}, {"member": "8.6 per nm², or 3/4 for each (1×1) cell of the unreconstructed face", "note": "Its top atoms all lie about 1.7 Å to the side of the S atoms' starting places, and its shortest W–W distance is 2.65 Å, against 3.17 at first, so this is another phase of the sheet. Its own record lists a doubt.", "r²SCAN+rVV10": -0.37, "RPBE": -0.35, "rev-vdW-DF2": -0.32}, {"member": "11.5 per nm², or 1 for each (1×1) cell of the unreconstructed face", "note": "Its top atoms all lie about 1.7 Å to the side of the S atoms' starting places, and its shortest W–W distance is 2.68 Å, against 3.17 at first, so this is another phase of the sheet.", "r²SCAN+rVV10": -0.66, "RPBE": -0.66, "rev-vdW-DF2": -0.56, "HSE06": -0.63}], "agreement": {"margin": 0.03, "all methods": {"on_each_member's_sign": {"agree": 5, "disagree": 0}, "on_each_pair's_order": {"agree": 10, "disagree": 0}}, "RPBE against r²SCAN+rVV10": {"on_each_member's_sign": {"agree": 5, "disagree": 0}, "on_each_pair's_order": {"agree": 10, "disagree": 0}, "mean_difference": 0.008, "mean_absolute_difference_as_percent_of_the_mean_size": 3.8, "mean_absolute_difference_in_changes_between_members_as_percent_of_their_mean_size": 4.7}, "rev-vdW-DF2 against r²SCAN+rVV10": {"on_each_member's_sign": {"agree": 5, "disagree": 0}, "on_each_pair's_order": {"agree": 10, "disagree": 0}, "mean_difference": 0.032, "mean_absolute_difference_as_percent_of_the_mean_size": 11.5, "mean_absolute_difference_in_changes_between_members_as_percent_of_their_mean_size": 12.8}, "HSE06 against r²SCAN+rVV10": {"on_each_member's_sign": {"agree": 4, "disagree": 0}, "on_each_pair's_order": {"agree": 6, "disagree": 0}, "mean_difference": 0.01, "mean_absolute_difference_as_percent_of_the_mean_size": 5.0, "mean_absolute_difference_in_changes_between_members_as_percent_of_their_mean_size": 4.9}}}, {"quantity": "the mean energy of S(surface) + HF(g) + 1/2 H₂(g) → F(surface) + H₂S(g), with the RPA, in eV", "methods_and_checks": ["r²SCAN+rVV10, as for the other mean energy. The RPA is exact exchange and the random-phase approximation's correlation on PBEsol's orbitals, in the DFT code, as single points without spin on the r²SCAN+rVV10 structures, and rSE adds renormalised single excitations. The slabs have one shifted k-point, or 2×2 where that needed a large correction, and 10 Å or more of vacuum, and the response a cutoff of 200 eV, with the DFT code's own corrections for the mesh and that cutoff. A 2×2 mesh moved three such energies by at most 2%, and six with large corrections by 1 to 22% (about 0.02 eV at most). 400 eV moved three on Si(100) by about 1%. These values haven't been checked against measurements."], "members": [{"member": "2.9 per nm², or 1/4 for each (1×1) cell of the unreconstructed face", "r²SCAN+rVV10": 2.18, "RPA": 2.52, "RPA+rSE": 2.03}, {"member": "5.7 per nm², or 1/2 for each (1×1) cell of the unreconstructed face", "r²SCAN+rVV10": 1.9, "RPA": 2.24, "RPA+rSE": 1.71}, {"member": "11.5 per nm², or 1 for each (1×1) cell of the unreconstructed face", "r²SCAN+rVV10": 1.96, "RPA": 2.18, "RPA+rSE": 1.78}], "agreement": {"margin": 0.03, "all methods": {"on_each_member's_sign": {"agree": 3, "disagree": 0}, "on_each_pair's_order": {"agree": 2, "disagree": 1}}, "RPA against r²SCAN+rVV10": {"on_each_member's_sign": {"agree": 3, "disagree": 0}, "on_each_pair's_order": {"agree": 2, "disagree": 1}, "mean_difference": 0.3, "mean_absolute_difference_as_percent_of_the_mean_size": 14.9, "mean_absolute_difference_in_changes_between_members_as_percent_of_their_mean_size": 42.9}, "RPA+rSE against r²SCAN+rVV10": {"on_each_member's_sign": {"agree": 3, "disagree": 0}, "on_each_pair's_order": {"agree": 3, "disagree": 0}, "mean_difference": -0.173, "mean_absolute_difference_as_percent_of_the_mean_size": 8.6, "mean_absolute_difference_in_changes_between_members_as_percent_of_their_mean_size": 14.3}}}, {"quantity": "the energy to take off WF₆(g), in eV", "methods_and_checks": ["r²SCAN+rVV10. Each value is one local removal from the lowest structure that a search found, with ligands from within 5 Å. What stays behind was only relaxed, so a value is an upper bound, and can jump by several eV between members with the atom that was within reach and how well its hole heals. All the methods share those structures, so their agreement doesn't make such a jump a trend in etching. None has been checked against a measurement. RPBE, rev-vdW-DF2 and HSE06 are single points on the r²SCAN+rVV10 structures and lattice, and of those only rev-vdW-DF2 has dispersion. The cell keeps the untreated lattice, so a modified layer can be strained. Energies have no zero-point, thermal or spin–orbit terms, and none is a barrier."], "members": [{"member": "5.7 per nm², or 1/2 for each (1×1) cell of the unreconstructed face", "note": "Bonds cut: 17 W–F and 5 W–S. It had 1 of its 6 ligands, and took 5 from other atoms. Its own record lists a doubt.", "r²SCAN+rVV10": 12.44, "RPBE": 7.96, "rev-vdW-DF2": 10.59, "HSE06": 11.54}, {"member": "11.5 per nm², or 1 for each (1×1) cell of the unreconstructed face", "note": "Bonds cut: 3 W–S and 19 W–F. It had 3 of its 6 ligands, but by the net change it left 2 of those behind, and took 5 from other atoms. Its own record lists a doubt.", "r²SCAN+rVV10": 6.51, "RPBE": 3.37, "rev-vdW-DF2": 5.69, "HSE06": 5.64}], "agreement": {"margin": 0.03, "all methods": {"on_each_member's_sign": {"agree": 2, "disagree": 0}, "on_each_pair's_order": {"agree": 1, "disagree": 0}}, "RPBE against r²SCAN+rVV10": {"on_each_member's_sign": {"agree": 2, "disagree": 0}, "on_each_pair's_order": {"agree": 1, "disagree": 0}, "mean_difference": -3.81, "mean_absolute_difference_as_percent_of_the_mean_size": 40.2, "mean_absolute_difference_in_changes_between_members_as_percent_of_their_mean_size": 22.6}, "rev-vdW-DF2 against r²SCAN+rVV10": {"on_each_member's_sign": {"agree": 2, "disagree": 0}, "on_each_pair's_order": {"agree": 1, "disagree": 0}, "mean_difference": -1.33, "mean_absolute_difference_as_percent_of_the_mean_size": 14.1, "mean_absolute_difference_in_changes_between_members_as_percent_of_their_mean_size": 17.4}, "HSE06 against r²SCAN+rVV10": {"on_each_member's_sign": {"agree": 2, "disagree": 0}, "on_each_pair's_order": {"agree": 1, "disagree": 0}, "mean_difference": -0.885, "mean_absolute_difference_as_percent_of_the_mean_size": 9.3, "mean_absolute_difference_in_changes_between_members_as_percent_of_their_mean_size": 0.5}}}]}